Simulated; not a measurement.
{"subject": "A step of wet etching: the Si–Cl bond of Si(SiH₃)₃–Cl, attacked in water by HF₂⁻, with 3 further water molecules", "context": "The cluster is a free molecule that stands for one site of silicon after a halogen's etch, with no lattice to hold it. The etchant is met in buffered and dilute HF. Clusters and etchants are crossed systematically, so this needn't be a workable etch, and one step's rate isn't a film's etch rate.", "cluster_smiles": "[SiH3][Si:1]([SiH3])([SiH3])[Cl:2]", "etchant_smiles": "[F-:3].F", "numbered_atoms": "1 is the centre, 2 leaves it, and 3 or an atom like it attacks. Protons on N, O, S and halogens are free to move, so the names are of the starting forms.", "total_charge": -1, "method": {"search": "A learned potential (OrbMol-v2), with a correction for the solvent that we fitted to DFT, searched at random for the complexes, intermediates and saddles, with protons passing directly or by way of the other molecules. It kept only paths on which the named etchant breaks the named bond, though a water may bind the centre too, and which leave the cluster's other bonds whole. So an attack by another of the molecules, on another bond or on a capping group may be faster. Most of that search ran on a quicker network that we taught to copy the potential, which then refined the lowest. All structures are closed shells, so no path by way of radicals, or of the solid's own electrons and holes, was searched.", "structures_and_vibrations": "B3LYP-D4 in PySCF, in a C-PCM continuum of water with SMD's radii (but at least 2 Å for metals), then converged the lowest candidates, followed each saddle downhill to both its ends by relaxations in short steps, and gave the vibrations, by differences of its forces. Its basis is def2-SVP on H to F, and def2-TZVP on heavier atoms without the main groups' f functions, with diffuse functions on N, chalcogens and halogens. Every structure, vibration and energy here is from DFT or beyond. ", "energies": "Final energies are single points by PySCF, in the def2-TZVPD basis with density fitting, in SMD's continuum of water at 25 °C, with SMD18's radii for Br and I and at least 2 Å for each metal. Elements past Kr have def2's scalar-relativistic core potentials, and there is no other relativity, no spin–orbit coupling and no counterpoise correction. The second continuum is C-PCM, with 1.2 times the van der Waals radii (1.32 Å for H, and at least 2.4 Å for metals) and no surface tensions. The values in a vacuum are on the same structures. There most ions with two or more negative charges don't bind their last electrons, which only the basis holds in. CCSD(T) is a composite estimate of its basis limit in a vacuum, with ωB97M-V's solvation energy added: Hartree–Fock in quadruple zeta, MP2's correlation extrapolated from triple and quadruple zeta (both by PySCF), and Psi4's DLPNO-CCSD(T) less its local MP2 in triple zeta, with its normal cut-offs, but for a tight one on pairs and looser ones on triples. The bases are jun-cc-pV(n+d)Z for H, B to F and Al to Cl, cc-pwCVnZ for the d block, and aug-cc-pwCVnZ less its highest diffuse shell for the heavier p block, with core potentials from Cu on. The d block's outer cores and the heavier p block's d shells are correlated, and other cores are frozen. On 14 small reactions of ours, the local approximation was 0.014 eV (0.6% of their mean size) from canonical CCSD(T) on average, and at most 0.04 eV (3%), and bound every complex a little too weakly.", "charges_and_bond_orders": "Charges, Wiberg's bond orders (both in intrinsic atomic orbitals) and frontier levels are ωB97M-V's in SMD. Atoms are numbered by their lines in that point's own structure, and angles are in degrees.", "free_energies": "A free energy adds to each method's energy the zero-point and thermal terms of a rigid rotor and harmonic oscillator, with Grimme's free-rotor entropy for soft modes, at 1 mol/L. Each state is the lowest arrangement that was found for it, with no symmetry number or entropy of conformers, so values are for one bond. Changes of conformer and of hydrogen bonds, the moves of protons away from an intermediate's centre or within the reactants' and products' complexes, and a metal's uptake of water are all taken to be fast.", "barriers_and_rates": "The barrier is the largest rise in free energy along the path, from the separate reactants, their complex, or any intermediate that is reached before that rise's top. B3LYP-D4, with estimated thermal terms, judges which minima off the path are so reached. But where such a minimum seemed deep enough to raise the barrier, and its way in lay within about 30 kJ/mol of that top, ωB97M-V at 25 °C settles it for all methods. Every method's barrier is along the path that is lowest by ωB97M-V, which needn't be its own lowest. Rates are Eyring's, with no tunnelling or recrossing. The continuum is that of pure water at 25 °C at every temperature, which is a rough stand-in for a hot or concentrated bath, and its own entropy is counted in the energy. Bringing molecules together costs a gas's entropy here, so a barrier from the separate reactants probably grows too fast with temperature, by roughly 15 kJ/mol in 100 K, and these rates give no reliable activation energy."}, "known_errors": "These calculations missed their check against measurements, in every method. On 31 measured rates of molecules in water, ωB97M-V's barriers are 13 kJ/mol (17%) off on average, which is over a hundredfold in rate. It orders 49 of 53 clearly different pairs of molecules' rates rightly, but its differences are about as far off as the measured ones are large. Against 19 etch rates of Si, Ge and their compounds, each taken as one site's barrier, it's 27 kJ/mol (30%) off, and orders only 16 of 21 clear pairs rightly, so it doesn't predict selectivities. Its 22 activation energies are 30 kJ/mol (51%) too low on average. No molecule tested an oxidation, fluoride's attack on Si, or any bond of Si or Ge but Si–O, and nothing tested HfO₂, ZrO₂, a low-k film or any III–V compound but AlN. In our own tests, three new searches in place of the one, with an earlier and less thorough way of following them up, moved 102 barriers by 4 kJ/mol (6%) on average, 13 of them by over 10, and by at most 26. Converging and vibrating the structures again in a triple-zeta basis on every atom moved 21 smaller cases' barriers by 1.2 kJ/mol (1.4%) on average, and by at most 4. The forces leave out the grid's response. Adding it, on a finer grid, moved 34 structures' free energies by 0.3 kJ/mol on average (0.4% of a typical barrier), and by at most 3.", "separate_reactants": {"about": "The zero of every level is the cluster alone at 1 mol/L, and the etchant together with its waters at 1 mol/L, each in the continuum. The etchant's waters are arranged as in a further search, for forms with fewer hydrogen bonds, whose softer vibrations lower the free energy. ", "cluster": {"centre": "Si2", "centre's_charge": 0.22, "centre's_neighbours": [{"atoms": "Si2–Cl5", "group": "Cl, which leaves", "length_ang": 2.128, "bond_order": 0.82, "charge": -0.38, "hydrogen_bonds_accepted": 0}, {"atoms": "Si2–Si1", "group": "SiH₃", "length_ang": 2.348, "bond_order": 0.97, "charge": 0.42, "angle_from_the_leaving_atom": 107}, {"atoms": "Si2–Si3", "group": "SiH₃", "length_ang": 2.348, "bond_order": 0.97, "charge": 0.41, "angle_from_the_leaving_atom": 106}, {"atoms": "Si2–Si4", "group": "SiH₃", "length_ang": 2.348, "bond_order": 0.97, "charge": 0.42, "angle_from_the_leaving_atom": 107}], "highest_filled_eV": -9.617, "lowest_empty_eV": 0.582}, "etchant_with_its_waters": {"molecules": "HF₂⁻ + 3 H₂O", "highest_filled_eV": -11.33, "imaginary_modes_counted_as_real_per_cm": ["52i"]}}, "mechanism": "associative: the centre takes a new group, and the bond breaks afterwards", "lowest_path_found": [{"point": "the reactants' complex", "molecules": "Si₄H₉Cl + HF₂⁻ + 3 H₂O", "free_energy_at_25_C_kJ_per_mol": {"ωB97M-V": 27.4, "PBE0-D3(BJ)": 34.8, "r²SCAN-D4": 28.8, "LC-ωPBE-D3(BJ)": 35.5, "CCSD(T)": 37.3, "ωB97M-V in C-PCM": 28.4}, "energy_without_thermal_terms_by_ωB97M-V_kJ_per_mol": -44.0, "centre": "Si2", "centre's_charge": 0.25, "centre's_neighbours": [{"atoms": "Si2–Cl5", "group": "Cl, which leaves", "length_ang": 2.177, "bond_order": 0.73, "charge": -0.44, "hydrogen_bonds_accepted": 0}, {"atoms": "Si2–Si1", "group": "SiH₃", "length_ang": 2.346, "bond_order": 0.97, "charge": 0.43, "angle_from_the_leaving_atom": 104}, {"atoms": "Si2–Si3", "group": "SiH₃", "length_ang": 2.344, "bond_order": 0.97, "charge": 0.43, "angle_from_the_leaving_atom": 104}, {"atoms": "Si2–Si4", "group": "SiH₃", "length_ang": 2.345, "bond_order": 0.97, "charge": 0.42, "angle_from_the_leaving_atom": 104}]}, {"point": "saddle 1", "what": "Between the two ends of its descents, Si2–F6 forms.", "unstable_mode_per_cm": "57i", "that_mode_mostly_changes": ["Si2–F6"], "free_energy_at_25_C_kJ_per_mol": {"ωB97M-V": 27.9, "PBE0-D3(BJ)": 38.7, "r²SCAN-D4": 32.5, "LC-ωPBE-D3(BJ)": 39.2, "CCSD(T)": 37.5, "ωB97M-V in C-PCM": 26.7}, "energy_without_thermal_terms_by_ωB97M-V_kJ_per_mol": -45.6, "centre": "Si2", "centre's_charge": 0.29, "centre's_neighbours": [{"atoms": "Si2–Cl5", "group": "Cl, which leaves", "length_ang": 2.268, "bond_order": 0.61, "charge": -0.51, "hydrogen_bonds_accepted": 0}, {"atoms": "Si2–Si1", "group": "SiH₃", "length_ang": 2.34, "bond_order": 0.98, "charge": 0.42, "angle_from_the_leaving_atom": 93}, {"atoms": "Si2–Si3", "group": "SiH₃", "length_ang": 2.341, "bond_order": 0.97, "charge": 0.43, "angle_from_the_leaving_atom": 99}, {"atoms": "Si2–Si4", "group": "SiH₃", "length_ang": 2.341, "bond_order": 0.98, "charge": 0.42, "angle_from_the_leaving_atom": 93}, {"atoms": "Si2–F6", "group": "F", "length_ang": 2.215, "bond_order": 0.17, "charge": -0.6, "hydrogen_bonds_accepted": 3, "angle_from_the_leaving_atom": 180}]}, {"point": "intermediate 1", "what": "an adduct", "molecules": "Si₄H₉ClF⁻ + HF + 3 H₂O", "free_energy_at_25_C_kJ_per_mol": {"ωB97M-V": -3.2, "PBE0-D3(BJ)": 5.5, "r²SCAN-D4": -1.2, "LC-ωPBE-D3(BJ)": 9.6, "CCSD(T)": 9.1, "ωB97M-V in C-PCM": -11.8}, "energy_without_thermal_terms_by_ωB97M-V_kJ_per_mol": -83.5, "centre": "Si2", "centre's_charge": 0.47, "centre's_neighbours": [{"atoms": "Si2–Cl5", "group": "Cl, which leaves", "length_ang": 2.722, "bond_order": 0.25, "charge": -0.71, "hydrogen_bonds_accepted": 0}, {"atoms": "Si2–Si1", "group": "SiH₃", "length_ang": 2.339, "bond_order": 0.97, "charge": 0.39, "angle_from_the_leaving_atom": 79}, {"atoms": "Si2–Si3", "group": "SiH₃", "length_ang": 2.339, "bond_order": 0.97, "charge": 0.4, "angle_from_the_leaving_atom": 80}, {"atoms": "Si2–Si4", "group": "SiH₃", "length_ang": 2.34, "bond_order": 0.97, "charge": 0.39, "angle_from_the_leaving_atom": 79}, {"atoms": "Si2–F7", "group": "F", "length_ang": 1.73, "bond_order": 0.46, "charge": -0.62, "hydrogen_bonds_accepted": 1, "angle_from_the_leaving_atom": 180}]}, {"point": "held point 1", "what": "No clearly lower saddle was found for this part, in which Si2–Cl5 breaks. So B3LYP-D4 held that bond at a series of lengths, and relaxed each structure from its neighbour, starting from an arrangement that the learned potential had searched for. All of that scan lies under a minimum with the bond whole, in another arrangement, so this is that minimum, with the bond held. Any barrier between the two arrangements isn't counted.", "scan's_lengths_ang": [2.73, 2.88], "scan's_B3LYP-D4_energies_above_a_minimum_with_the_bond_whole_kJ_per_mol": [-4.5, -7.4], "free_energy_at_25_C_kJ_per_mol": {"ωB97M-V": -2.7, "PBE0-D3(BJ)": 6.0, "r²SCAN-D4": -0.7, "LC-ωPBE-D3(BJ)": 10.2, "CCSD(T)": 9.6, "ωB97M-V in C-PCM": -11.3}, "energy_without_thermal_terms_by_ωB97M-V_kJ_per_mol": -83.5, "centre": "Si2", "centre's_charge": 0.47, "centre's_neighbours": [{"atoms": "Si2–Cl5", "group": "Cl, which leaves", "length_ang": 2.722, "bond_order": 0.25, "charge": -0.71, "hydrogen_bonds_accepted": 0}, {"atoms": "Si2–Si1", "group": "SiH₃", "length_ang": 2.339, "bond_order": 0.97, "charge": 0.39, "angle_from_the_leaving_atom": 79}, {"atoms": "Si2–Si3", "group": "SiH₃", "length_ang": 2.339, "bond_order": 0.97, "charge": 0.4, "angle_from_the_leaving_atom": 80}, {"atoms": "Si2–Si4", "group": "SiH₃", "length_ang": 2.34, "bond_order": 0.97, "charge": 0.39, "angle_from_the_leaving_atom": 79}, {"atoms": "Si2–F7", "group": "F", "length_ang": 1.73, "bond_order": 0.46, "charge": -0.62, "hydrogen_bonds_accepted": 1, "angle_from_the_leaving_atom": 180}]}, {"point": "the products' complex", "molecules": "Si₄H₉F + Cl⁻ + HF + 3 H₂O", "free_energy_at_25_C_kJ_per_mol": {"ωB97M-V": -17.6, "PBE0-D3(BJ)": -10.4, "r²SCAN-D4": -14.8, "LC-ωPBE-D3(BJ)": -6.8, "CCSD(T)": -8.1, "ωB97M-V in C-PCM": -26.1}, "energy_without_thermal_terms_by_ωB97M-V_kJ_per_mol": -92.4, "centre": "Si2", "centre's_charge": 0.52, "centre's_neighbours": [{"atoms": "Si2–Cl5", "group": "Cl, which leaves", "length_ang": 2.988, "bond_order": 0.13, "charge": -0.67, "hydrogen_bonds_accepted": 2}, {"atoms": "Si2–Si1", "group": "SiH₃", "length_ang": 2.349, "bond_order": 0.97, "charge": 0.39}, {"atoms": "Si2–Si3", "group": "SiH₃", "length_ang": 2.348, "bond_order": 0.97, "charge": 0.39}, {"atoms": "Si2–Si4", "group": "SiH₃", "length_ang": 2.349, "bond_order": 0.97, "charge": 0.38}, {"atoms": "Si2–F6", "group": "F", "length_ang": 1.682, "bond_order": 0.53, "charge": -0.62, "hydrogen_bonds_accepted": 0}]}], "barrier": {"at_25_C_kJ_per_mol": {"ωB97M-V": 27.9, "PBE0-D3(BJ)": 38.7, "r²SCAN-D4": 32.5, "LC-ωPBE-D3(BJ)": 39.2, "CCSD(T)": 37.5, "ωB97M-V in C-PCM": 28.4}, "range_over_the_methods_kJ_per_mol": 11.3, "that_range_as_percent_of_ωB97M-V's_barrier": 41, "by_ωB97M-V_it_runs": "from the separate reactants to saddle 1", "its_parts_by_ωB97M-V_kJ_per_mol": {"energy_in_a_vacuum": -100.9, "the_continuum": 55.3, "zero_point_energy": 12.7, "thermal_enthalpy": -2.7, "minus_T_times_entropy": 63.5}, "the_same_rise_by_the_structures'_B3LYP-D4_kJ_per_mol": 43.7}, "rates": [{"celsius": 25, "barrier_by_ωB97M-V_kJ_per_mol": 27.9, "log10_of_the_rate_per_second_with_1_mol_per_L_of_etchant": {"ωB97M-V": 7.9, "PBE0-D3(BJ)": 6.0, "r²SCAN-D4": 7.1, "LC-ωPBE-D3(BJ)": 5.9, "CCSD(T)": 6.2, "ωB97M-V in C-PCM": 7.8}, "log10_of_the_dilute_rate_constant_from_the_separate_reactants_by_ωB97M-V_L_per_mol_s": 7.9}, {"celsius": 80, "barrier_by_ωB97M-V_kJ_per_mol": 39.2, "log10_of_the_rate_per_second_with_1_mol_per_L_of_etchant": {"ωB97M-V": 7.1, "PBE0-D3(BJ)": 5.5, "r²SCAN-D4": 6.4, "LC-ωPBE-D3(BJ)": 5.4, "CCSD(T)": 5.6, "ωB97M-V in C-PCM": 7.0}}], "net_reaction": {"about": "That bond's reaction with the neutral reagent, between separate molecules in the continuum with no explicit water, each at 1 mol/L but for water, which is pure. Against eight measured equilibria, ωB97M-V's net reactions are 28 kJ/mol (109%) too favourable for the four in which HF replaces a borate's OH, and 6 (47%) off on average for the rest. Against the NBS tables (Wagman et al., J. Phys. Chem. Ref. Data 11, Suppl. 2, 1982), ωB97M-V in SMD hydrates a lone HF 14 kJ/mol (43%) too weakly, and a water 4 kJ/mol (16%) too strongly, which by itself makes the side with HF too high.", "smiles": "F + [SiH3][Si]([SiH3])([SiH3])Cl >> Cl + F[Si]([SiH3])([SiH3])[SiH3]", "free_energy_at_25_C_kJ_per_mol": {"ωB97M-V": -9.4, "PBE0-D3(BJ)": -1.6, "r²SCAN-D4": -11.5, "LC-ωPBE-D3(BJ)": -6.6, "CCSD(T)": -6.7, "ωB97M-V in C-PCM": -12.8}, "energy_without_thermal_terms_by_ωB97M-V_kJ_per_mol": -3.2}, "other_saddles_or_held_points": {"about": "These are the structures' own B3LYP-D4 energies, with no thermal terms, above the reactants' complex. None is on the paths above.", "list": [{"between": ["the reactants' complex", "the products' complex"], "is_a_saddle": false, "energy_kJ_per_mol": 40.8, "changing_bonds_ang": ["Si–F 3.68"]}]}, "starts_in_the_search": 11804, "series": ["Si–Cl, with H or SiH₃ on the centre, in which what changes is the number of SiH₃ groups on the centre", "Si(SiH₃)₃–Cl with each etchant"], "structures_ang": {"the separate cluster": ["Si 0.657 1.879 1.065", "Si -0.379 0.236 -0.254", "Si 1.070 -0.647 -1.876", "Si -1.388 -1.443 1.040", "Cl -1.948 1.209 -1.313", "H -0.328 2.460 2.014", "H 1.196 2.957 0.197", "H 1.770 1.257 1.828", "H 1.616 0.451 -2.715", "H 2.188 -1.349 -1.195", "H 0.336 -1.608 -2.739", "H -2.103 -2.399 0.157", "H -0.334 -2.166 1.799", "H -2.352 -0.836 1.992"], "the reactants' complex": ["Si -0.522 3.042 0.446", "Si -1.678 1.255 -0.541", "Si -0.377 -0.089 -1.954", "Si -3.050 0.073 0.948", "Cl -3.085 2.224 -1.889", "F -0.010 0.115 0.979", "F 0.050 -2.096 1.664", "O 2.615 0.611 0.840", "O 1.426 -3.445 -0.272", "O 3.571 -1.627 -0.567", "H -0.611 2.976 1.927", "H 0.911 3.018 0.054", "H -1.098 4.342 0.005", "H -0.494 -1.519 -1.570", "H 1.051 0.310 -1.896", "H -0.836 0.045 -3.364", "H -2.739 0.438 2.354", "H -4.484 0.382 0.694", "H -2.859 -1.391 0.785", "H 0.005 -1.098 1.359", "H 1.639 0.472 0.886", "H 2.719 1.429 0.329", "H 0.875 -3.370 -1.066", "H 0.899 -3.003 0.429", "H 2.832 -2.269 -0.487", "H 3.251 -0.827 -0.093"], "saddle 1": ["Si 1.724 0.866 2.219", "Si 1.617 -0.509 0.329", "Si 2.335 0.323 -1.739", "Si 0.257 -2.415 0.369", "Cl 3.474 -1.673 0.912", "F -0.190 0.634 -0.249", "F -0.343 3.025 -0.543", "O -3.947 -0.425 -0.448", "O -1.791 -0.233 -2.272", "O -2.145 0.285 1.623", "H 1.625 0.019 3.439", "H 3.046 1.549 2.243", "H 0.661 1.901 2.277", "H 2.337 1.810 -1.717", "H 1.413 -0.122 -2.818", "H 3.706 -0.139 -2.077", "H 0.302 -3.010 1.732", "H -1.161 -2.164 0.010", "H 0.813 -3.412 -0.585", "H -0.262 2.054 -0.419", "H -3.282 -0.372 -1.168", "H -3.428 -0.176 0.347", "H -1.858 0.497 -2.905", "H -1.167 0.088 -1.584", "H -2.308 1.139 2.050", "H -1.429 0.461 0.975"], "intermediate 1": ["Si -0.299 2.551 -0.822", "Si 1.189 1.125 0.284", "Si 3.253 2.034 0.907", "Si 0.256 -0.442 1.750", "Cl 0.415 2.742 2.332", "F -0.339 -3.626 -1.347", "F 1.669 0.098 -1.022", "O -0.310 -1.388 -2.212", "O -2.593 -0.627 -1.004", "O -2.522 -3.067 0.276", "H -0.380 2.203 -2.273", "H 0.125 3.972 -0.738", "H -1.675 2.426 -0.273", "H 3.268 3.512 0.755", "H 4.348 1.495 0.044", "H 3.599 1.692 2.311", "H 0.365 -1.821 1.188", "H -1.187 -0.180 1.987", "H 0.963 -0.450 3.057", "H -1.120 -0.981 -1.797", "H 0.451 -0.884 -1.854", "H -0.288 -2.662 -1.728", "H -2.566 0.112 -0.377", "H -2.646 -1.442 -0.447", "H -2.246 -3.008 1.204", "H -1.727 -3.382 -0.202"], "held point 1": ["Si -0.299 2.551 -0.822", "Si 1.189 1.125 0.284", "Si 3.253 2.034 0.907", "Si 0.256 -0.442 1.750", "Cl 0.415 2.742 2.332", "F -0.339 -3.626 -1.347", "F 1.669 0.098 -1.022", "O -0.310 -1.388 -2.212", "O -2.593 -0.627 -1.004", "O -2.522 -3.067 0.276", "H -0.380 2.203 -2.273", "H 0.125 3.972 -0.738", "H -1.675 2.426 -0.273", "H 3.268 3.512 0.755", "H 4.348 1.495 0.044", "H 3.599 1.692 2.311", "H 0.365 -1.821 1.188", "H -1.187 -0.180 1.987", "H 0.963 -0.450 3.057", "H -1.120 -0.981 -1.797", "H 0.451 -0.884 -1.854", "H -0.288 -2.662 -1.728", "H -2.566 0.112 -0.377", "H -2.646 -1.442 -0.447", "H -2.246 -3.008 1.204", "H -1.727 -3.382 -0.202"], "the products' complex": ["Si -2.452 -1.749 1.100", "Si -1.230 -1.755 -0.906", "Si -2.262 -0.648 -2.701", "Si 1.057 -1.277 -0.658", "Cl -1.263 1.118 -0.086", "F -1.245 -3.371 -1.372", "F 4.358 0.664 1.384", "O 2.506 2.220 1.525", "O 1.351 2.671 -0.917", "O 0.261 1.155 2.667", "H -3.678 -0.917 1.006", "H -1.632 -1.279 2.246", "H -2.885 -3.145 1.409", "H -3.522 0.024 -2.292", "H -1.361 0.351 -3.330", "H -2.617 -1.648 -3.752", "H 1.507 -0.226 -1.606", "H 1.844 -2.510 -0.957", "H 1.394 -0.859 0.725", "H 0.507 2.190 -0.746", "H 3.572 1.305 1.438", "H 1.739 1.812 2.004", "H 1.797 2.138 -1.593", "H 2.152 2.411 0.618", "H 0.384 0.234 2.946", "H -0.281 1.093 1.847"]}, "run_times": ["search by a learned potential (OrbMol-v2) plus a model of solvation (26 atoms): 757 s on 32 vCPUs (AMD EPYC).", "convergence of saddles, with the descents to their ends, by B3LYP-D4 in C-PCM water, in PySCF, 6 runs (26 atoms): 700 to 1,456 s each on 8 vCPUs (AMD EPYC).", "relaxation of the lowest candidates by B3LYP-D4 in C-PCM water, in PySCF, 6 runs (26 atoms): 43 to 479 s each on 8 vCPUs (AMD EPYC, Intel Xeon).", "vibrations by B3LYP-D4 in C-PCM water, in PySCF, 7 runs (14 to 26 atoms): 146 to 1,392 s each on 16 vCPUs (AMD EPYC, Intel Xeon).", "def2-TZVPD single points in PySCF, in four functionals in SMD water, and in ωB97M-V also in C-PCM and a vacuum, 14 runs (2 to 26 atoms): 9 to 1,194 s each on 4 vCPUs (AMD EPYC, Intel Xeon).", "search by a learned potential (OrbMol-v2) plus a model of solvation, 5 runs (12 to 26 atoms): 19 to 655 s each on 16 vCPUs (AMD EPYC).", "relaxed scan of a bond by B3LYP-D4 in C-PCM water, in PySCF (26 atoms): 134 s on 8 vCPUs (AMD EPYC).", "relaxation of the lowest candidates by B3LYP-D4 in C-PCM water, in PySCF, 8 runs (2 to 14 atoms): 12 to 130 s each on 4 vCPUs (AMD EPYC, Intel Xeon).", "vibrations by B3LYP-D4 in C-PCM water, in PySCF, 5 runs (2 to 12 atoms): 7 to 189 s each on 4 vCPUs (AMD EPYC, Intel Xeon).", "search by a learned potential (OrbMol-v2) plus a model of solvation, 2 runs (2 atoms): 9 to 11 s each on 4 vCPUs (AMD EPYC)."]}